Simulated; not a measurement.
{"formula": "La8CoIn3", "space_group": "P6_3mc", "property": "relaxed structure and formation energy", "method": {"name": "r²SCAN", "program": "dft", "known_error": "On magnetic metals in our tests, it missed measured formation enthalpies by 0.08 eV per atom and volumes by 2% on average. Its competing phases and elements may have used any of our builds. Put on one zero, their energies agreed within 0.13 meV per atom in nine of ten, but about one magnetic run in fifty ended in another state."}, "notes": ["A learned potential took the relaxation's first steps, and DFT finished it. No distortion of lower symmetry was looked for, except any that an order of spins or orbitals brings, so the crystal may be unstable against one.", "The hull is built from a list of measured and predicted phases of these elements, in the same method. Most of those were relaxed by a learned potential and then loosely by DFT, which in a few left the potential's cell as it was.", "In our tests the cohesive energies of 22 transition metals missed by 0.4 eV per atom on average, and a compound carries its elements' errors in proportion.", "The states at the Fermi level are averaged over about 0.1 eV.", "A label such as La1 counts that element's sites, in the structure's order.", "The formation energy is relative to double hcp La, ferromagnetic fcc Co (lower in r²SCAN than its usual form) and tetragonal In.", "Our list of phases has no other structure of this formula, so none was compared.", "r²SCAN puts the magnetic metals Cr, Fe and Co too low in energy beside many of their compounds, so one that has been made can seem unstable, most of all where that element is among its competing phases. In our tests, the formation energies of CoSb, Co₂P, Zr₂Co, HfCo₂, FeGe, FeSi and Cr₃Si lay about 0.1 to 0.2 eV per atom above measured ones, but those of Pt's alloys with Cr or Fe (CrPt₃, FePt, FePt₃ and Fe₃Pt) lay about as far below.", "r²SCAN can give a metal moments that are too large, or that the real one lacks, and can choose the wrong order."], "structure": {"cell": {"a": 11.003, "c": 7.167}, "sites": [["La", "2a", 0, 0, 0], ["La", "2b", "1/3", "2/3", 0.1152], ["La", "6c", 0.1775, 0.8225, 0.7777], ["La", "6c", 0.4633, 0.5367, 0.5208], ["Co", "2b", "1/3", "2/3", 0.7153], ["In", "6c", 0.1645, 0.8355, 0.259]], "relaxed_in": "r²SCAN", "before_relaxation": {"source": "a guess, made by putting other elements into another crystal's structure, and relaxing or resizing it with learned potentials", "space_group": "P6_3mc", "cell": {"a": 10.999, "c": 7.203}, "sites": [["La", "2a", 0, 0, 0], ["La", "2b", "1/3", "2/3", 0.1145], ["La", "6c", 0.1765, 0.8235, 0.7875], ["La", "6c", 0.4616, 0.5384, 0.5166], ["Co", "2b", "1/3", "2/3", 0.7299], ["In", "6c", 0.1646, 0.8354, 0.2635]]}}, "values": {"formation_energy_eV_per_atom": -0.41, "energy_above_hull_meV_per_atom": 0, "cohesive_energy_eV_per_atom": 4.02, "band_gap_eV": 0.0, "states_at_fermi_level_per_eV_per_atom": 0.34, "unenhanced_sommerfeld_coefficient_mJ_per_K2_per_mol_of_atoms": 0.79, "density_g_per_cm3": 6.69, "volume_Å3_per_atom": 31.31, "magnetic_order": "antiferromagnetic", "kind_of_order_is_decided_in_this_method": true, "net_moment_μB_per_formula_unit": 0.0, "dimensions_of_bonding": 3, "is_polar": true, "nearest_neighbours_Å": {"La–Co": 2.84, "La–In": 3.27}, "neighbours": {"La1": "6 In (3 at 3.58 and 3 at 3.64 Å) and 8 La (2 at 3.58, 3 at 3.74 and 3 at 3.92 Å)", "La2": "1 Co at 2.87 Å, 3 In at 3.38 Å and 9 La (3 at 3.82, 3 at 3.83 and 3 at 3.93 Å)", "La3": "1 Co at 3.00 Å, 4 In (2 at 3.27, 1 at 3.46 and 1 at 3.73 Å) and 7 La (2 at 3.32 and 5 at 3.74 to 3.92 Å) [distorted anticuboctahedron]", "La4": "1 Co at 2.84 Å, 8 La (2 at 3.32 and 6 at 3.82 to 3.93 Å) and 4 In (2 at 3.47 and 2 at 3.98 Å)", "Co": "7 La (3 at 2.84, 1 at 2.87 and 3 at 3.00 Å)", "In": "11 La at 3.27 to 3.98 Å"}, "lowest_mixture_of_other_formulas": [{"formula": "La3CoIn", "space_group": "P6_3/mmc", "share_of_atoms": 0.417, "formation_energy_eV_per_atom": -0.337, "structure_is_by_analogy": true}, {"formula": "La3In", "space_group": "P6_3/mmc", "share_of_atoms": 0.417, "formation_energy_eV_per_atom": -0.392, "structure_is_by_analogy": true}, {"formula": "La5In3", "space_group": "I4/mcm", "share_of_atoms": 0.167, "formation_energy_eV_per_atom": -0.547, "structure_is_by_analogy": true}], "energy_above_that_mixture_meV_per_atom": -16}, "notes_on_the_results": {"notes": ["The La₃In in the mixture lies 6 meV per atom below a measured form, which is in space group Pm-3m (COD 1538828).", "The relaxed crystal is itself among the listed phases, one built by analogy with a form of Y₈CoIn₃."]}, "run_times": {"relaxation_and_ground_state": ["The learned potential PET-OMat, first guess at the structure, which DFT may not use (24 atoms): 15 s on 4 vCPUs (AMD EPYC).", "r²SCAN single point, 2 runs (24 atoms): 1.7 min (80 k-points, light settings) and 3.8 min (36 k-points, spin-polarised) on 4 vCPUs (Intel Xeon).", "r²SCAN single point, 8 runs (spin-polarised): from 59 s (48 atoms, 48 k-points, light settings) to 5.3 min (24 atoms, 175 k-points) on 16 vCPUs, summing to 15 min.", "r²SCAN relaxation (24 atoms, 96 k-points, spin-polarised, 6 steps): 3.9 min on 16 vCPUs (Intel Xeon).", "r²SCAN single point with band energies (24 atoms, 175 k-points, bands at 62 k-points, spin-polarised): 9.1 min on 16 vCPUs (Intel Xeon).", "Together these used 8.0 vCPU-hours."]}}